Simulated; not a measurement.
{"material": "amorphous SiO₂/largely crystalline HfO₂ with an oxide layer of 50% Ac and 50% Ce, at 3.6×10¹⁴ cations/cm²", "family": "thinner and thicker dipole layers between amorphous silica and largely crystalline hafnia", "design": {"dopant": "Ce", "codopant": "Ac", "share": 50, "cations": 4}, "added_cations_1e14_per_cm2": {"Ac": 1.81, "Ce": 1.81}, "method": "Learned potentials made this structure. NEP89 quenched the two films, and PET-MAD relaxed them, and then, with every mass set to 25 u, melted the middle of the stack at 5000 K, held it at 3200 K for 4.5 ps, cooled it to 1400 K in 9 ps and then to 100 K, and relaxed it. r²SCAN at 500 eV (PAW, Γ point, dipole correction) then relaxed it for up to 12 steps, towards 0.12 eV/Å. Atoms tagged 0 stayed where the potentials put them, and those tagged 2 moved as one body. The undoped stacks' and crystalline oxides' values were calculated beforehand in the DFT code, with the same PAW files. A threshold shift is the vacuum step of a blank, which is the same stack with a layer of HfO₂, less this stack's. The blank's layer has as many cations as this one. What HSE06 adds to the blank is taken from a blank with eight. No cell was tested for whether bonds still join the silica to the hafnia.", "check_against_measurements": "At this dose the method failed its check. With La, Al and Y, mean shifts from the blank were 0.165 V off, where predicting no shift gives 0.166, though the three came out in the measured order. From the stack with no layer, which wasn't the check's zero, they were 0.05 V off. The measured values were interpolated or scaled from other doses, and the other elements and quantities are unchecked at this one. No measured shift was compared for Ac. No measured shift was compared for Ce.", "limits": "There is no silicon channel, gate metal or fixed charge, and the layer was put at the interface by hand. The potentials have no explicit long-range electrostatics. PET-MAD's energies favour large dipoles more than r²SCAN's do, so it probably exaggerates differences between layers. The slab's free faces can set its gap. The melt's height is fixed by an assumed volume for each oxide, which the added thickness mostly repeats.", "note": "This is one small glass. Its step scatters from glass to glass by 0.6 to 1.2 V, depending on the layer, so only the mean of many is a prediction. A state's shares are as the DFT code divides it among the atoms, and another division would give other shares.", "zero_of_the_shifts": "The blank only adds HfO₂ to HfO₂, which should shift nothing, yet its vacuum step lies 0.21 ± 0.05 V from that of the stack with no layer, for an unknown cause. So the zero of these shifts is unsure by about that much, and those from the blank were mostly more negative than the measured ones.", "threshold_shift_of_all_cells_V": {"mean": -0.385, "standard_error": 0.079, "cells": 124, "mean_from_the_stack_with_no_layer": -0.179}, "r2SCAN": {"vacuum_step_hafnia_less_silica_eV": -1.516, "slab_gap_eV": 0.424, "highest_filled_state_shares": {"Si": 0.04, "O": 0.95, "Hf": 0.0, "Ac": 0.02, "Ce": 0.0}, "lowest_empty_state_shares": {"Si": 0.0, "O": 0.05, "Hf": 0.0, "Ac": 0.0, "Ce": 0.95}, "threshold_shift_V": -0.304, "largest_force_left_eV_per_angstrom": 0.582, "dopants": {"Ac": {"effective_coordination_number": 5.67, "oxygen_bond_angstrom": 2.509, "share_of_its_oxygens_on_Si": 0.62, "share_of_its_oxygens_on_Hf": 0.69}, "Ce": {"effective_coordination_number": 3.93, "oxygen_bond_angstrom": 2.193, "share_of_its_oxygens_on_Si": 0.4, "share_of_its_oxygens_on_Hf": 0.8}}, "Si_O_Si_bridges": 40, "oxygens_on_one_Si": 16, "O_O_bonds": 0}, "structure_from_the_learned_potentials": {"cell_angstrom": [10.5, 10.5, 28.0], "elements": "Si Si Si O O O O O Si O O O O O O O O O Si O Si O O O Si O O O O O Si O Si O O Si Si O Si Si Si O O O Si O O O Si O O Si O Si Si O O O O O O O O Si O O O Si Si O Si Si Hf O O Hf Hf O Hf O O O O O O Hf O Hf O Hf Hf O O Hf Hf O O O O Hf O O Hf O O O O Hf Hf Hf O Hf O O O O O Hf O O O O O Hf O Hf Hf O Hf O O O Hf O Hf O O O O O Hf O O O Ac O Ac O O O Ce O O O Ce", "tags": "10100011001001011011010010101011010110001111011001101101000110010101100012212221222112122222121212221112112111221111212111212122111122222121112111111111111", "positions_angstrom": [[8.232, 10.139, 15.716], [5.356, 6.507, 5.897], [5.655, 1.408, 9.185], [4.18, 5.397, 5.736], [1.628, 4.806, 5.664], [1.114, 8.47, 7.831], [5.784, 8.742, 12.336], [5.655, 5.925, 12.129], [8.049, 5.33, 6.109], [6.78, 2.412, 8.562], [9.396, 1.776, 12.955], [6.089, 2.103, 6.045], [2.906, 4.525, 7.96], [9.824, 6.492, 19.01], [0.042, 10.028, 6.032], [10.247, 3.946, 11.718], [8.326, 8.134, 13.095], [6.75, 5.894, 5.304], [2.872, 5.575, 9.234], [1.216, 0.898, 16.873], [1.043, 8.726, 6.239], [3.84, 5.056, 10.455], [2.514, 9.02, 5.68], [9.442, 9.755, 8.365], [0.528, 1.815, 9.499], [4.476, 9.098, 7.583], [5.874, 9.044, 18.017], [7.927, 3.803, 6.617], [3.364, 9.736, 11.098], [8.487, 1.21, 6.814], [0.288, 4.556, 10.286], [1.68, 0.999, 10.255], [0.017, 8.71, 8.989], [1.195, 7.226, 13.302], [3.513, 2.834, 6.023], [1.782, 10.15, 11.158], [9.16, 2.709, 11.646], [0.571, 7.324, 5.578], [4.574, 1.642, 6.396], [4.758, 7.742, 8.417], [5.981, 2.592, 11.735], [9.594, 1.749, 10.355], [5.157, 8.036, 9.965], [6.362, 0.124, 9.829], [0.358, 5.767, 6.017], [0.977, 3.342, 9.496], [0.734, 9.142, 10.373], [5.62, 6.753, 7.48], [9.351, 6.058, 8.543], [1.415, 5.709, 10.054], [9.308, 4.929, 9.675], [4.083, 9.208, 6.002], [5.122, 2.354, 10.396], [2.732, 6.881, 13.467], [9.804, 0.37, 7.236], [9.579, 7.445, 9.337], [4.896, 7.964, 5.278], [0.142, 5.61, 7.638], [4.504, 1.344, 8.001], [1.163, 10.448, 12.627], [6.088, 1.239, 12.606], [0.369, 1.413, 7.941], [4.37, 0.25, 5.579], [4.335, 5.007, 12.014], [9.456, 5.36, 5.282], [3.541, 7.514, 12.206], [3.315, 7.041, 8.584], [4.472, 8.548, 11.389], [1.856, 10.376, 17.948], [8.207, 6.273, 7.429], [3.06, 4.377, 6.337], [7.349, 2.369, 7.026], [1.769, 3.87, 15.281], [9.935, 5.235, 22.666], [6.438, 8.042, 22.721], [6.635, 7.453, 17.199], [1.188, 9.193, 22.29], [9.937, 10.485, 22.667], [8.185, 3.942, 22.295], [3.11, 9.369, 17.459], [1.187, 7.723, 20.9], [1.185, 5.199, 20.708], [2.935, 5.235, 22.662], [2.688, 6.532, 18.951], [6.193, 6.618, 15.242], [2.937, 1.359, 21.192], [8.247, 8.661, 16.526], [8.188, 9.192, 22.295], [6.433, 2.792, 22.722], [6.436, 1.356, 21.197], [1.186, 3.943, 22.29], [8.184, 2.472, 20.908], [9.898, 1.11, 19.076], [2.937, 6.609, 21.192], [8.307, 4.967, 18.591], [4.695, 10.448, 20.709], [7.02, 6.59, 18.898], [2.937, 8.045, 22.717], [4.692, 5.199, 20.71], [4.687, 3.943, 22.292], [3.736, 4.139, 15.69], [5.058, 1.233, 16.85], [0.403, 1.054, 14.128], [8.187, 7.722, 20.906], [8.316, 5.709, 16.632], [4.813, 6.454, 17.262], [8.186, 5.196, 20.712], [3.026, 7.358, 17.046], [4.755, 0.064, 18.522], [10.407, 2.385, 17.596], [4.689, 7.723, 20.904], [9.934, 1.357, 21.194], [1.437, 3.766, 17.268], [2.062, 2.198, 14.295], [3.212, 7.17, 14.997], [1.219, 6.553, 16.818], [8.186, 10.447, 20.712], [6.816, 6.894, 13.367], [6.436, 5.233, 22.669], [6.255, 4.046, 17.908], [9.69, 10.11, 14.947], [0.127, 4.958, 14.857], [1.185, 10.448, 20.708], [8.741, 4.193, 15.269], [9.94, 8.044, 22.718], [6.809, 2.169, 17.328], [4.69, 9.193, 22.292], [1.184, 2.472, 20.901], [1.018, 5.451, 18.552], [6.954, 10.45, 14.834], [10.096, 3.956, 18.948], [8.563, 3.258, 17.257], [6.438, 6.606, 21.196], [4.687, 2.474, 20.902], [9.936, 6.608, 21.194], [6.437, 10.483, 22.671], [2.938, 10.486, 22.66], [3.108, 5.271, 13.111], [2.934, 2.795, 22.716], [8.173, 5.461, 13.838], [5.452, 4.816, 16.168], [6.357, 1.243, 19.064], [9.937, 2.794, 22.719], [6.709, 3.31, 15.402], [7.661, 10.082, 11.758], [10.187, 2.568, 15.471], [10.022, 7.332, 14.798], [7.567, 3.065, 11.533], [2.83, 0.784, 18.959], [3.805, 10.154, 14.432], [9.157, 9.578, 18.76], [0.661, 9.297, 18.262], [4.964, 3.574, 12.55], [8.327, 0.66, 17.006], [4.811, 1.144, 14.525]]}, "structure_after_r2SCAN": {"cell_angstrom": [10.5, 10.5, 28.0], "elements": "Si Si Si O O O O O Si O O O O O O O O O Si O Si O O O Si O O O O O Si O Si O O Si Si O Si Si Si O O O Si O O O Si O O Si O Si Si O O O O O O O O Si O O O Si Si O Si Si Hf O O Hf Hf O Hf O O O O O O Hf O Hf O Hf Hf O O Hf Hf O O O O Hf O O Hf O O O O Hf Hf Hf O Hf O O O O O Hf O O O O O Hf O Hf Hf O Hf O O O Hf O Hf O O O O O Hf O O O Ac O Ac O O O Ce O O O Ce", "tags": "10100011001001011011010010101011010110001111011001101101000110010101100012212221222112122222121212221112112111221111212111212122111122222121112111111111111", "positions_angstrom": [[8.531, 10.214, 15.449], [5.356, 6.507, 5.897], [5.632, 1.448, 9.205], [4.18, 5.397, 5.736], [1.628, 4.806, 5.664], [1.114, 8.47, 7.831], [5.826, 8.759, 12.301], [5.76, 5.899, 11.913], [8.049, 5.33, 6.109], [6.78, 2.412, 8.562], [9.564, 1.868, 13.074], [6.089, 2.103, 6.045], [2.906, 4.525, 7.96], [10.061, 6.792, 18.603], [0.042, 10.028, 6.032], [10.274, 3.978, 11.71], [8.496, 8.153, 12.755], [6.75, 5.894, 5.304], [2.842, 5.582, 9.215], [1.458, 1.16, 16.483], [1.043, 8.726, 6.239], [3.79, 5.014, 10.418], [2.514, 9.02, 5.68], [9.442, 9.755, 8.365], [0.584, 1.822, 9.481], [4.476, 9.098, 7.583], [5.953, 9.179, 17.557], [7.927, 3.803, 6.617], [3.439, 9.761, 11.074], [8.487, 1.21, 6.814], [0.282, 4.57, 10.269], [1.824, 0.998, 10.069], [0.017, 8.71, 8.989], [1.466, 7.626, 13.152], [3.513, 2.834, 6.023], [1.856, 10.187, 11.024], [9.271, 2.674, 11.716], [0.571, 7.324, 5.578], [4.574, 1.642, 6.396], [4.758, 7.742, 8.417], [5.96, 2.638, 11.74], [9.707, 1.717, 10.425], [5.297, 8.079, 9.883], [6.268, 0.199, 9.962], [0.358, 5.767, 6.017], [0.977, 3.364, 9.478], [0.807, 9.139, 10.325], [5.62, 6.753, 7.48], [9.351, 6.058, 8.543], [1.396, 5.735, 10.043], [9.292, 4.931, 9.674], [4.083, 9.208, 6.002], [5.129, 2.467, 10.381], [2.937, 7.108, 13.276], [9.804, 0.37, 7.236], [9.593, 7.438, 9.34], [4.896, 7.964, 5.278], [0.142, 5.61, 7.638], [4.504, 1.344, 8.001], [1.185, 10.612, 12.417], [5.831, 1.35, 12.715], [0.369, 1.413, 7.941], [4.37, 0.25, 5.579], [4.359, 5.111, 11.925], [9.456, 5.36, 5.282], [3.702, 7.414, 11.886], [3.315, 7.041, 8.584], [4.599, 8.613, 11.26], [2.112, 10.626, 17.545], [8.207, 6.273, 7.429], [3.06, 4.377, 6.337], [7.349, 2.369, 7.026], [1.942, 4.234, 14.89], [10.163, 5.474, 22.251], [6.666, 8.281, 22.307], [6.811, 7.61, 16.822], [1.417, 9.432, 21.876], [10.165, 10.724, 22.252], [8.414, 4.182, 21.88], [3.346, 9.633, 17.07], [1.415, 7.962, 20.485], [1.413, 5.438, 20.293], [3.164, 5.475, 22.247], [2.905, 6.829, 18.588], [6.447, 6.723, 14.937], [3.165, 1.599, 20.777], [8.516, 8.786, 16.372], [8.417, 9.431, 21.88], [6.662, 3.032, 22.308], [6.664, 1.595, 20.782], [1.414, 4.182, 21.875], [8.412, 2.711, 20.494], [10.156, 1.306, 18.663], [3.166, 6.849, 20.777], [8.508, 5.138, 18.179], [4.923, 10.688, 20.294], [7.221, 6.779, 18.511], [3.166, 8.285, 22.302], [4.92, 5.439, 20.295], [4.915, 4.182, 21.877], [4.034, 3.958, 15.37], [5.276, 1.384, 16.418], [0.894, 1.102, 14.11], [8.416, 7.962, 20.491], [8.625, 5.841, 16.258], [5.0, 6.545, 16.922], [8.414, 5.435, 20.297], [3.32, 7.609, 16.71], [4.977, 0.279, 18.112], [10.725, 2.712, 17.276], [4.917, 7.963, 20.489], [10.163, 1.596, 20.78], [1.737, 4.082, 16.936], [2.228, 2.649, 13.771], [3.65, 7.462, 14.685], [1.576, 6.741, 16.362], [8.414, 10.686, 20.297], [7.0, 6.918, 13.031], [6.664, 5.472, 22.254], [6.511, 4.204, 17.54], [10.044, 10.185, 14.834], [0.291, 5.212, 14.445], [1.413, 10.688, 20.293], [8.992, 4.308, 14.882], [10.168, 8.284, 22.303], [7.049, 2.309, 16.875], [4.918, 9.432, 21.878], [1.413, 2.711, 20.486], [1.251, 5.741, 18.156], [7.334, 10.314, 14.438], [10.321, 4.245, 18.581], [8.82, 3.369, 16.915], [6.666, 6.846, 20.781], [4.915, 2.713, 20.488], [10.164, 6.847, 20.779], [6.665, 10.722, 22.256], [3.166, 10.725, 22.246], [3.151, 5.42, 13.104], [3.163, 3.035, 22.301], [8.308, 5.468, 13.467], [5.64, 4.933, 15.835], [6.572, 1.438, 18.655], [10.165, 3.034, 22.304], [6.948, 3.492, 15.073], [7.701, 10.301, 11.943], [10.614, 2.858, 15.224], [10.156, 7.528, 14.51], [7.616, 2.88, 11.599], [3.055, 1.057, 18.545], [2.85, 10.834, 14.43], [9.454, 9.788, 18.408], [0.925, 9.527, 17.84], [4.957, 3.678, 12.538], [8.488, 0.772, 16.698], [4.295, 1.641, 14.317]]}, "run_times": ["melt and quench of 2 cells with the learned potential PET-MAD, 64 runs (155 atoms): 1,849 to 4,348 s each on 4 vCPUs (AMD EPYC, Intel Xeon).", "r²SCAN relaxation, 128 runs (155 atoms): 403 to 8,822 s each on 16 vCPUs (AMD EPYC, Intel Xeon).", "HSE06 single point, 4 runs (155 atoms): 722 to 1,228 s each on 16 vCPUs (AMD EPYC, Intel Xeon)."]}